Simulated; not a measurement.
{"formula": "CaGa2TeO6", "space_group": "C2/c", "property": "orbital make-up of the electronic states", "method": {"name": "r²SCAN, with Löwdin's projections of the states", "program": "our DFT code", "known_error": "In our tests on 61 crystals, our DFT code and VASP agreed within 0.05 eV on a centre and 1 point on a share nine times in ten, but another choice of orbitals often changes a share by 10 to 60% of itself, and typically moves a centre by 0.1 eV, or by 0.3 for an early metal's d and 0.7 for a metal's p."}, "notes": ["Our DFT code projects the states on free atoms' orbitals, made orthogonal by Löwdin's method, and our own script averages over energy, so counts and shares are approximate.", "A shell's centre is the mean energy of the middle 80% of its filled states, over all its element's atoms, and its marks are the means around their 10% and 90% points. Its count includes its share of the bonds, so a formally empty shell has one too.", "What a shell has below the lowest energy that is counted, as in the 2s bands of N, O and F, is left out, so its count can be short.", "Energies are from the valence-band top, and states are counted down to −12 eV, or −17 for Ga 4s and Te 5s. A shell may have gaps between its marks, so its centre is a mean and needn't be a level. Weight in a distant band can pull a mark far out, and the centre too.", "The shares of the highest filled and the lowest empty state are means over any states that are degenerate with them. Those within 0.3 eV can differ, since a flatter band nearby can outweigh that state.", "The rest of the states lies in shells that aren't named, such as most elements' outer s, or in no orbital, as between the atoms. Most metals' empty p shells aren't projected on, so their neighbours' counts and shares take in part of that weight.", "The empty d shell of Ca is projected on for the shares, and not for the counts.", "The d shell of Ca is wide enough to take in part of the neighbours' states, so its weight in the filled states can be too high.", "These states are calculated without spin–orbit coupling, which would split Te 5p.", "The remaining notes are on the crystal's structure and ground state.", "The gap in r²SCAN is typically 20 to 30% too narrow, by our tests."], "structure": {"cell": {"a": 10.372, "b": 9.229, "c": 5.845, "beta": 105.66}, "sites": [["Ca", "4e", 0, 0.0985, 0.25], ["Ga", "8f", 0.208, 0.4092, 0.2448], ["Te", "4e", 0, 0.7189, 0.25], ["O", "8f", 0.1032, 0.1244, 0.6601], ["O", "8f", 0.1189, 0.2503, 0.09], ["O", "8f", 0.1766, 0.4393, 0.5343]], "relaxed_in": "r²SCAN", "starting_structure": "a calculated one from the Alexandria database"}, "values": {"filled_shells": {"Ga 4s": {"electrons_per_atom": 0.5, "centre_eV": -5.74, "lower_mark_eV": -7.9, "upper_mark_eV": -3.8}, "Ga 4p": {"electrons_per_atom": 0.8, "centre_eV": -3.54, "lower_mark_eV": -5.7, "upper_mark_eV": -1.6}, "Te 5s": {"electrons_per_atom": 1.4, "centre_eV": -8.31, "lower_mark_eV": -10.7, "upper_mark_eV": -0.3}, "Te 5p": {"electrons_per_atom": 1.8, "centre_eV": -4.59, "lower_mark_eV": -6.2, "upper_mark_eV": -1.0}, "O 2p": {"electrons_per_atom": 5.0, "centre_eV": -2.57, "lower_mark_eV": -5.6, "upper_mark_eV": -0.8}}, "shares_within_0.3_eV_of_the_valence_band_top_percent": {"O 2p": 74, "Te 5s": 11, "Te 5p": 9, "Ca 3d": 1, "Ga 4p": 1, "the rest": 3}, "shares_within_0.3_eV_of_the_conduction_band_bottom_percent": {"Te 5p": 48, "O 2p": 19, "Ga 4s": 9, "Ga 4p": 5, "Ca 3d": 4, "the rest": 16}, "shares_of_the_highest_filled_state_percent": {"O 2p": 75, "Te 5s": 12, "Te 5p": 9, "Ga 4p": 1, "Ca 3d": 1, "the rest": 3}, "shares_of_the_lowest_empty_state_percent": {"Te 5p": 48, "O 2p": 19, "Ga 4s": 14, "Ga 4p": 4, "the rest": 15}}, "ground_state": {"method": "r²SCAN", "program": "our DFT code", "energy_above_hull_meV_per_atom": 84, "magnetic_order": "none"}, "run_times": {"this_property": ["Our DFT code, r²SCAN single point with density of states, 2 runs (20 atoms, 80 k-points, 640-point k-mesh for the density of states): 32 to 39 s each on 16 vCPUs (AMD EPYC).", "Of these, the runs added for the analysis of the shells (methods run: r²SCAN) used 8.5 vCPU-minutes.", "Of these, the runs added for the analysis of the band edges (methods run: r²SCAN) used 10 vCPU-minutes.", "A calculation may also rest on runs that weren't added for it."]}}